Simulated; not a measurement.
{"formula": "ZrNb3Mn8", "space_group": "Cm", "property": "relaxed structure and formation energy", "method": {"name": "r²SCAN", "program": "dft", "known_error": "On magnetic metals in our tests, it missed measured formation enthalpies by 0.08 eV per atom and volumes by 2% on average. Its competing phases and elements may have used any of our builds. Put on one zero, their energies agreed within 0.13 meV per atom in nine of ten, but about one magnetic run in fifty ended in another state."}, "notes": ["A learned potential took the relaxation's first steps, and DFT finished it. No distortion of lower symmetry was looked for, except any that an order of spins or orbitals brings, so the crystal may be unstable against one.", "In our tests the cohesive energies of 22 transition metals missed by 0.4 eV per atom on average, and a compound carries its elements' errors in proportion.", "The states at the Fermi level are averaged over about 0.1 eV.", "A label such as Nb1 counts that element's sites, in the structure's order.", "The formation energy is relative to ω-Zr (lower in r²SCAN than its usual form), bcc Nb and antiferromagnetic δ-Mn (lower in r²SCAN than its usual form).", "Our list of phases has no other structure of this formula, so none was compared.", "r²SCAN can give a metal moments that are too large, or that the real one lacks, and can choose the wrong order.", "r²SCAN's large moments on Mn made several metals' volumes over 5% too large in our tests."], "structure": {"cell": {"a": 8.76, "b": 5.132, "c": 8.561, "beta": 109.02}, "sites": [["Zr", "2a", 0, 0, 0], ["Nb", "2a", 0.1295, 0, 0.38], ["Nb", "2a", 0.5047, 0, 0.4866], ["Nb", "2a", 0.6368, 0, 0.8519], ["Mn", "2a", 0.0714, 0, 0.684], ["Mn", "2a", 0.3196, 0, 0.9311], ["Mn", "2a", 0.5652, 0, 0.1805], ["Mn", "2a", 0.8181, 0, 0.4321], ["Mn", "4b", 0.3097, 0.2494, 0.1845], ["Mn", "4b", 0.324, 0.2486, 0.678]], "relaxed_in": "r²SCAN", "before_relaxation": {"source": "a calculated one from the Alexandria database", "space_group": "R3m", "cell": {"a": 4.875, "c": 23.898}, "sites": [["Zr", "3a", 0, 0, 0], ["Nb", "3a", 0, 0, 0.1261], ["Nb", "3a", 0, 0, 0.4998], ["Nb", "3a", 0, 0, 0.6238], ["Mn", "3a", 0, 0, 0.3123], ["Mn", "3a", 0, 0, 0.8126], ["Mn", "9b", 0.1664, 0.8336, 0.397], ["Mn", "9b", 0.1672, 0.8328, 0.8947]]}}, "values": {"formation_energy_eV_per_atom": -0.057, "energy_above_hull_meV_per_atom": 28, "cohesive_energy_eV_per_atom": 4.29, "band_gap_eV": 0.0, "states_at_fermi_level_per_eV_per_atom": 0.77, "unenhanced_sommerfeld_coefficient_mJ_per_K2_per_mol_of_atoms": 1.82, "density_g_per_cm3": 7.39, "volume_Å3_per_atom": 15.16, "magnetic_order": "antiferromagnetic", "kind_of_order_is_decided_in_this_method": true, "net_moment_μB_per_formula_unit": 0.0, "dimensions_of_bonding": 3, "is_polar": true, "nearest_neighbours_Å": {"Mn–Mn": 2.46, "Nb–Mn": 2.81, "Zr–Mn": 2.94}, "neighbours": {"Zr": "12 Mn at 2.94 to 3.04 Å and 4 Nb (1 at 3.02, 1 at 3.08 and 2 at 3.26 Å)", "Nb1": "12 Mn at 2.81 to 3.04 Å, 3 Nb (2 at 3.04 and 1 at 3.11 Å) and 1 Zr at 3.08 Å", "Nb2": "12 Mn at 2.84 to 3.03 Å and 4 Nb (1 at 2.96, 2 at 3.04 and 1 at 3.11 Å)", "Nb3": "12 Mn at 2.86 to 3.08 Å, 1 Nb at 2.96 Å and 3 Zr (1 at 3.02 and 2 at 3.26 Å)", "Mn1 and Mn6": "6 Mn at 2.46 to 2.58 Å, 5 Nb at 2.81 to 3.03 Å and 1 Zr at 2.97 to 2.98 Å [icosahedron]", "Mn2": "6 Mn (2 at 2.49, 2 at 2.53 and 2 at 2.54 Å), 3 Zr (2 at 2.97 and 1 at 3.04 Å) and 3 Nb (2 at 2.98 and 1 at 3.07 Å) [icosahedron]", "Mn3 and Mn5": "6 Mn at 2.46 to 2.59 Å, 4 Nb at 2.84 to 3.08 Å and 2 Zr at 2.94 to 2.95 Å [icosahedron]", "Mn4": "6 Mn (4 at 2.46 and 2 at 2.54 Å) and 6 Nb at 2.90 to 3.01 Å [icosahedron]"}, "lowest_mixture_of_other_formulas": [{"formula": "NbMn2", "space_group": "P6_3/mmc", "share_of_atoms": 0.75, "formation_energy_eV_per_atom": -0.055, "structure_is_from": "the Materials Project"}, {"formula": "ZrMn2", "space_group": "P6_3/mmc", "share_of_atoms": 0.25, "formation_energy_eV_per_atom": -0.171, "structure_is_from": "the Materials Project"}], "energy_above_that_mixture_meV_per_atom": 28}, "notes_on_the_results": {"notes": ["The hull is built from a list of measured and predicted phases of these elements, in the same method. Most of those were relaxed by a learned potential and then loosely by DFT, which in a few left the potential's cell as it was. Where a further search of such a phase's structure and magnetic order ended lower and lowers the hull, that result counts.", "The crystal's relaxation began in space group R3m with 12 atoms in the primitive cell, and didn't keep that symmetry."]}, "run_times": {"relaxation_and_ground_state": ["The learned potential PET-OMat, first guess at the structure, which DFT may not use (12 atoms): 10 s on 4 vCPUs (AMD EPYC).", "r²SCAN single point, 3 runs (12 atoms, spin-polarised): from 46 s (64 k-points) to 84 s (256 k-points, light settings) on 4 vCPUs (AMD EPYC), summing to 3.6 min.", "r²SCAN relaxation, 6 runs (spin-polarised): from 25 s (12 atoms, 196 k-points, 6 steps) to 93 s (12 atoms, 256 k-points, 9 steps) on 16 vCPUs (AMD EPYC), summing to 6.1 min.", "r²SCAN single point, 27 runs (12 atoms, 256 k-points, light settings): from 18 s to 57 s (spin-polarised) on 4 vCPUs (AMD EPYC), summing to 18 min.", "r²SCAN single point, 74 runs (spin-polarised): from 13 s (12 atoms, 256 k-points, light settings) to 98 s (24 atoms, 128 k-points, light settings) on 16 vCPUs (AMD EPYC), summing to 38 min.", "r²SCAN single point with band energies (24 atoms, 250 k-points, bands at 210 k-points, spin-polarised): 3.3 min on 16 vCPUs (AMD EPYC).", "Together these used 14 vCPU-hours."]}}